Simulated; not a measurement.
{"formula": "Mg7Si4O14(OH)2", "space_group": "C2", "property": "a first look at the mean thermal expansion and, from orthorhombic up, each axis's", "method": {"name": "quasi-harmonic phonons in a learned potential, starting from the crystal as relaxed in r²SCAN", "program": "the learned potential PET-MAD", "settings": {"potential": "PET-MAD"}, "run_in": "PET-MAD", "by_quantity": ["bulk modulus: PET-MAD, Reuss's bound at 300 K, on a structure that the potential relaxed and DFT didn't", "Grüneisen parameter: PET-MAD, quasi-harmonic to first order, on a structure that the potential relaxed and DFT didn't, at 300 K", "heat capacity: PET-MAD, quasi-harmonic to first order, at constant pressure, on a structure that the potential relaxed and DFT didn't, at 300 K", "linear thermal expansion: PET-MAD, quasi-harmonic to first order, on a structure that the potential relaxed and DFT didn't, at 300 K; a mean over directions", "mean linear thermal expansion: PET-MAD, quasi-harmonic to first order, on a structure that the potential relaxed and DFT didn't; a mean over directions"], "in_general": "The potential, not DFT, relaxes the crystal, whose phonons are calculated with it pulled and pushed. Grüneisen's relation gives the expansion, at the volume of 0 K. A potential's phonons can change erratically with strain. Which axis expands most is often wrong. The potential gives the forces and stresses. Our own scripts relax the crystal and take its compliance and force constants by finite differences, phonopy interpolates those, and the scripts sum over the modes.", "caveats": ["This first-order formula was chosen here over the full quasi-harmonic one because it matched measured expansions better, and this crystal may have been among those compared.", "Real hydrous wadsleyite has its Mg vacancies mostly on one site, at random, with H on the O beside them. This is an ordered model of it."]}, "values": {"mean_linear_thermal_expansion_at_300_K_by_a_learned_potential_in_10⁻⁶/K": 9.0, "mean_linear_thermal_expansion_from_300_to_1000_K_by_a_learned_potential_in_10⁻⁶/K": 11.4, "mean_Grüneisen_parameter_at_300_K_by_a_learned_potential": 1.27, "thermal_pressure_coefficient_at_300_K_by_a_learned_potential_in_MPa/K": 3.61, "Reuss_bulk_modulus_at_300_K_by_a_learned_potential_in_GPa": "130.7 (and 139.8 at 0 K without vibrations)", "heat_capacity_at_constant_pressure_at_300_K_by_a_learned_potential_in_J/(K·mol_of_atoms)": 16.3, "thermal_expansion_along_a_at_300_K_by_a_learned_potential_in_10⁻⁶/K": null, "thermal_expansion_along_b_at_300_K_by_a_learned_potential_in_10⁻⁶/K": null, "thermal_expansion_along_c_at_300_K_by_a_learned_potential_in_10⁻⁶/K": null}, "structure": {"cell": {"a": 10.192, "b": 11.598, "c": 5.668, "beta": 126.4}, "sites": [["Mg", "2a", 0, 0, 0], ["Mg", "2a", 0, 0.269, 0], ["Mg", "2b", 0, -0.0079, 0.5], ["Mg", "4c", 0.2211, 0.6344, 0.98], ["Mg", "4c", 0.2279, 0.3785, -0.0504], ["H", "4c", 0.0669, 0.1689, 0.4108], ["Si", "4c", 0.1371, 0.5054, 0.382], ["Si", "4c", 0.1341, 0.7612, 0.3888], ["O", "4c", 0.0106, 0.4004, 0.2515], ["O", "4c", 0.0044, 0.869, 0.2533], ["O", "4c", 0.0184, 0.1287, 0.7683], ["O", "4c", 0.0346, 0.6329, 0.2873], ["O", "4c", 0.2489, 0.5073, 0.2595], ["O", "4c", 0.2511, 0.509, 0.7432], ["O", "4c", 0.2414, 0.7544, 0.2642], ["O", "4c", 0.2475, 0.7599, 0.7493]], "relaxed_in": "r²SCAN", "starting_structure": "a guess, made by putting two H in place of one Mg in eight in wadsleyite from the Crystallography Open Database"}, "notes_on_the_results": {"notes": ["Thermal expansion, quasi-harmonic to first order, in the learned potential PET-MAD, which learned r²SCAN. The potential itself relaxed the crystal, to 9.28 Å³ per atom, and every value here is for that structure, which DFT didn't relax. The phonons are on a dense mesh, with the crystal pulled and pushed a little. This tool gives the axes only where the symmetry is clearly orthorhombic or higher. It leaves out electrons, spins, defects, melting and other changes of phase, and any anharmonicity beyond the modes' shift with strain.", "At 300 K the mean linear coefficient is 9.0 × 10⁻⁶/K. The mean coefficient is 2.5 at 100 K, 6.7 at 200 K, 10.3 at 400 K, 11.1 at 500 K, 11.8 at 700 K, 12.3 at 1000 K and 12.5 at 1300 K, and averages 11.4 from 300 to 1000 K. The modes and the stiffness are kept as at 0 K, so a real crystal's coefficient usually rises further when hot.", "At 300 K the coefficient is the mean Grüneisen parameter, 1.27, times the heat capacity, 2.85 J/(K cm³), over three times the bulk modulus, 133.1 GPa by Reuss's bound, all at the volume that zero-point motion gives at 0 K. The first two multiply to the thermal pressure coefficient, by which the pressure rises at fixed volume: 3.61 MPa/K.", "The lowest third of the modes, at 250 cm⁻¹ on average and with 47% of their kinetic energy on O, have a Grüneisen parameter of 1.35, and add 4.4 × 10⁻⁶/K to the mean coefficient. For the middle third (424 cm⁻¹, 62% on O) those are 1.36 and 3.6, and for the highest (971 cm⁻¹, 56% on O) 0.84 and 1.0.", "Zero-point motion changes the static crystal's volume by +1.11%, and warming to 300 K by a further +0.41%. That takes the bulk modulus from the static crystal's 139.8 GPa to 130.7. The heat capacity at 300 K is 16.1 J/(K·mol of atoms) at constant volume, and 16.3 at constant pressure."]}, "run_times": {"this_calculation": ["The learned potential PET-MAD, relaxation (29 atoms): 32 s on 4 vCPUs (AMD EPYC).", "The learned potential PET-MAD, relaxation, and quasi-harmonic phonons in supercells (29-atom unit cell): 7.6 min on 4 vCPUs (AMD EPYC).", "Together these used 32 vCPU-minutes."]}}